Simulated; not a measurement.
{"formula": "NH4BPO4F", "space_group": "P2_13", "property": "Bader charges", "method": {"name": "r²SCAN, with Bader's analysis of the density", "program": "our DFT code", "known_error": "In our tests on over 100 crystals, our DFT code's and VASP's mean charges of an element differed by 0.01 e in the median, and by about 0.3 e at most, in perchlorates, where our DFT code's match a calculation with all the electrons."}, "notes": ["Sites are numbered by element in the order of the structure's list, and are given only where an element's atoms differ by 0.05 e or more.", "A Bader charge is not an oxidation state: in a salt it's usually smaller, and in an alloy it also counts how the atoms share the space.", "Our own script averages the atoms' charges, and gives any maximum of the density on a bond between two like atoms of a non-metal or metalloid to those atoms.", "The remaining notes are on the crystal's structure and ground state.", "The gap in r²SCAN is typically 20 to 30% too narrow, by our tests."], "values": {"mean_charges_e": {"N": -1.14, "H": 0.51, "B": 2.48, "P": 3.89, "O": -1.6, "F": -0.87}, "charges_of_unlike_sites_e": {"O1": -1.55, "O2": -1.61}, "mean_basin_volumes_Å3": {"N": 15.8, "H": 2.9, "B": 1.1, "P": 2.8, "O": 15.6, "F": 16.7}}, "structure": {"cell": {"a": 7.619}, "sites": [["N", "4a", 0.1187, 0.1187, 0.1187], ["H", "4a", 0.1959, 0.1959, 0.1959], ["H", "12b", -0.0104, 0.151, 0.1424], ["B", "4a", 0.3828, 0.3828, 0.3828], ["P", "4a", 0.8524, 0.8524, 0.8524], ["O", "4a", 0.7391, 0.7391, 0.7391], ["O", "12b", 0.0475, 0.7949, 0.8643], ["F", "4a", 0.4888, 0.4888, 0.4888]], "relaxed_in": "r²SCAN", "starting_structure": "a measured one from the Crystallography Open Database"}, "ground_state": {"method": "r²SCAN", "program": "our DFT code", "energy_above_hull_meV_per_atom": 0, "magnetic_order": "none"}, "run_times": {"this_property": ["Our DFT code, r²SCAN single point with Bader charges (48 atoms, 5×5×5 k-mesh): 24 s on 16 vCPUs (AMD EPYC)."]}}